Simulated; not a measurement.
{"material": "HfS₂ on SnSe", "family": "stacked monolayers of unlike semiconductors", "design": {"first": "SnSe", "second": "HfS2"}, "what": "The band offsets of one monolayer on another. The barrier for an electron is the second sheet's conduction edge less the first's, and for a hole the first's valence edge less the second's. Where a sheet's two faces are of different elements, the one named last faces the other sheet. A polar sheet's free structure may be given either way up. No sheet's stability was tested. Structures are Cartesian, in Å.", "method": "Each free sheet is relaxed in r²SCAN+rVV10 within its structure type, after a rough relaxation in PBEsol. Its band edges against the vacuum are HSE06's, with r²SCAN's shift by spin–orbit coupling. A slightly strained common cell, relaxed in r²SCAN+rVV10, adds the dipole that joining makes. It stands for a twisted or incommensurate stack, on which the spacing and binding depend. The sheets' mixing of states and screening of each other are left out, as are excitons, and an alloy is one ordered cell. All is in VASP, without spin polarisation.", "check_against_measurements": {"summary": "No barrier for electrons was scored against a measurement in this family. Five between dichalcogenides of Mo, W or Pt were missed by 0.07 eV on average (Baranowski 2017, Li 2021, Catanzaro 2023, Zhao 2024, Zhang 2025). The one that was found for another sheet, from MoS₂ into BN, is converted from two measurements for holes that disagree (Xing 2020, Huberich 2026), and the calculation is 1.3 eV under their mean. The barrier for holes failed its check, mostly through doubtful measurements that it missed by up to 2.8 eV, as from WSe₂ into SnS₂ (Zribi 2019). It was 0.4 to 0.5 eV too small into BN from three dichalcogenides (Ulstrup 2019, Sushko 2020, Magorrian 2022), and 0.4 too large from MoSe₂ into PbI₂ (Xiao 2020). From WS₂ into GaS it is 0.97 eV, against 0.58 for stoichiometric GaS and 0.92 for a sulphur-poor film (Lu 2021). The least change below is a guess from those misses. No binding energy was checked.", "properties": {"barrier for electrons": {"bar": "unchecked", "least_change_taken_as_resolved": "0.6 eV"}}, "failed": {"barrier for holes": "an error in a change of 1.12 eV, against a bar of 0.35 and 1.07 for predicting no change, mostly through three doubtful measurements among nine"}}, "caution": "Some of these results are doubtful; see the notes after them.", "first": {"name": "SnSe", "formula": "SnSe", "structure_type": "puckered, like black phosphorus", "edges_against_the_facing_vacuum_eV": {"r2SCAN": {"valence": -4.606, "conduction": -3.235}, "HSE06": {"valence": -4.74, "conduction": -3.15}, "HSE06_with_spin_orbit_shift": {"valence": -4.735, "conduction": -3.224}}, "edges_in_this_cell's_zone": ["0.56 Å⁻¹ from Γ", "0.63 Å⁻¹ from Γ"], "gap_eV": 1.51, "least_direct_gap_eV": 1.711, "vacuum_rise_from_far_to_facing_side_eV": -0.0, "before_relaxing": {"symbols": ["Sn", "Se", "Sn", "Se"], "cell": [[4.2735, 0.0, 0.0], [0.0, 4.7138, 0.0], [0.0, 0.0, 16.7454]], "positions": [[0.0, 0.188552, 9.7454], [2.13675, 2.168348, 9.7454], [2.13675, 2.545452, 7.0], [0.0, -0.188552, 7.0]]}, "relaxed": {"symbols": ["Sn", "Se", "Sn", "Se"], "cell": [[4.174051, 0.0, 0.0], [0.0, 4.486078, 0.0], [0.0, 0.0, 16.911539]], "positions": [[0.0, 0.180593, 9.911539], [2.087026, 2.062446, 9.670984], [2.087026, 2.423632, 7.0], [0.0, 4.305485, 7.240555]]}}, "second": {"name": "HfS2", "formula": "HfS2", "structure_type": "octahedra, like CdI₂", "edges_against_the_facing_vacuum_eV": {"r2SCAN": {"valence": -6.692, "conduction": -5.065}, "HSE06": {"valence": -6.999, "conduction": -4.911}, "HSE06_with_spin_orbit_shift": {"valence": -6.925, "conduction": -4.918}}, "edges_in_this_cell's_zone": ["Γ", "M"], "gap_eV": 2.007, "least_direct_gap_eV": 2.883, "vacuum_rise_from_far_to_facing_side_eV": 0.0, "before_relaxing": {"symbols": ["S", "Hf", "S"], "cell": [[3.6465, 0.0, 0.0], [-1.82325, 3.157962, 0.0], [0.0, 0.0, 16.877623]], "positions": [[-0.0, 2.105308, 7.0], [0.0, 0.0, 8.438812], [1.82325, 1.052654, 9.877623]]}, "relaxed": {"symbols": ["S", "Hf", "S"], "cell": [[3.628752, 0.0, 0.0], [-1.814376, 3.142591, 0.0], [0.0, 0.0, 16.875097]], "positions": [[-0.0, 2.095061, 7.0], [-0.0, 0.0, 8.437548], [1.814376, 1.04753, 9.875097]]}}, "alignment": "type II or III, which this method doesn't settle. In the free sheets the conduction edge of HfS₂ is 0.18 eV below the valence edge of SnSe, and with the dipole it is 0.34 eV above", "barriers_from_first_into_second_eV": {"electron": -1.166, "hole": 1.663}, "stack": {"principal_strains": [[0.0056, 0.0019], [-0.0019, -0.0055]], "spacing_A": 3.256, "rigid_binding_meV_per_A2": 18.34, "rise_of_second_sheet_by_the_dipole_eV": 0.527, "before_relaxing": {"symbols": ["Sn", "Se", "Sn", "Se", "Sn", "Se", "Sn", "Se", "Sn", "Se", "Sn", "Se", "Sn", "Se", "Sn", "Se", "Sn", "Se", "Sn", "Se", "Sn", "Se", "Sn", "Se", "Sn", "Se", "Sn", "Se", "Sn", "Se", "Sn", "Se", "Sn", "Se", "Sn", "Se", "Sn", "Se", "Sn", "Se", "Sn", "Se", "Sn", "Se", "Sn", "Se", "Sn", "Se", "S", "Hf", "S", "S", "Hf", "S", "S", "Hf", "S", "S", "Hf", "S", "S", "Hf", "S", "S", "Hf", "S", "S", "Hf", "S", "S", "Hf", "S", "S", "Hf", "S", "S", "Hf", "S", "S", "Hf", "S", "S", "Hf", "S", "S", "Hf", "S", "S", "Hf", "S", "S", "Hf", "S", "S", "Hf", "S", "S", "Hf", "S", "S", "Hf", "S", "S", "Hf", "S", "S", "Hf", "S"], "cell": [[12.546282, 0.0, 0.0], [0.0, 18.044312, 0.0], [0.0, 0.0, 23.665636]], "positions": [[0.0, 0.181599, 9.911539], [2.091047, 2.07394, 9.670984], [2.091047, 2.437138, 7.0], [0.0, 4.329478, 7.240555], [0.0, 4.692677, 9.911539], [2.091047, 6.585017, 9.670984], [2.091047, 6.948216, 7.0], [0.0, 8.840556, 7.240555], [0.0, 9.203755, 9.911539], [2.091047, 11.096095, 9.670984], [2.091047, 11.459294, 7.0], [0.0, 13.351634, 7.240555], [0.0, 13.714833, 9.911539], [2.091047, 15.607173, 9.670984], [2.091047, 15.970372, 7.0], [0.0, 17.862712, 7.240555], [4.182094, 0.181599, 9.911539], [6.273141, 2.07394, 9.670984], [6.273141, 2.437138, 7.0], [4.182094, 4.329478, 7.240555], [4.182094, 4.692677, 9.911539], [6.273141, 6.585017, 9.670984], [6.273141, 6.948216, 7.0], [4.182094, 8.840556, 7.240555], [4.182094, 9.203755, 9.911539], [6.273141, 11.096095, 9.670984], [6.273141, 11.459294, 7.0], [4.182094, 13.351634, 7.240555], [4.182094, 13.714833, 9.911539], [6.273141, 15.607173, 9.670984], [6.273141, 15.970372, 7.0], [4.182094, 17.862712, 7.240555], [8.364188, 0.181599, 9.911539], [10.455235, 2.07394, 9.670984], [10.455235, 2.437138, 7.0], [8.364188, 4.329478, 7.240555], [8.364188, 4.692677, 9.911539], [10.455235, 6.585017, 9.670984], [10.455235, 6.948216, 7.0], [8.364188, 8.840556, 7.240555], [8.364188, 9.203755, 9.911539], [10.455235, 11.096095, 9.670984], [10.455235, 11.459294, 7.0], [8.364188, 13.351634, 7.240555], [8.364188, 13.714833, 9.911539], [10.455235, 15.607173, 9.670984], [10.455235, 15.970372, 7.0], [8.364188, 17.862712, 7.240555], [7.628664, 1.974431, 16.665636], [9.719711, 1.974431, 15.228088], [8.674188, 3.778862, 13.790539], [4.492094, 0.17, 16.665636], [6.583141, 0.17, 15.228088], [5.537618, 1.974431, 13.790539], [7.628664, 5.583293, 16.665636], [9.719711, 5.583293, 15.228088], [8.674188, 7.387725, 13.790539], [4.492094, 3.778862, 16.665636], [6.583141, 3.778862, 15.228088], [5.537618, 5.583293, 13.790539], [1.355523, 1.974431, 16.665636], [3.44657, 1.974431, 15.228088], [2.401047, 3.778862, 13.790539], [10.765234, 0.17, 16.665636], [0.31, 0.17, 15.228088], [11.810759, 1.974431, 13.790539], [7.628664, 9.192156, 16.665636], [9.719711, 9.192156, 15.228088], [8.674188, 10.996587, 13.790539], [4.492094, 7.387725, 16.665636], [6.583141, 7.387725, 15.228088], [5.537618, 9.192156, 13.790539], [1.355523, 5.583293, 16.665636], [3.44657, 5.583293, 15.228088], [2.401047, 7.387725, 13.790539], [10.765234, 3.778862, 16.665636], [0.31, 3.778862, 15.228088], [11.810759, 5.583293, 13.790539], [7.628664, 12.801018, 16.665636], [9.719711, 12.801018, 15.228088], [8.674188, 14.605449, 13.790539], [4.492094, 10.996587, 16.665636], [6.583141, 10.996587, 15.228088], [5.537618, 12.801018, 13.790539], [1.355523, 9.192156, 16.665636], [3.44657, 9.192156, 15.228088], [2.401047, 10.996587, 13.790539], [10.765234, 7.387725, 16.665636], [0.31, 7.387725, 15.228088], [11.810759, 9.192156, 13.790539], [7.628664, 16.40988, 16.665636], [9.719711, 16.40988, 15.228088], [8.674188, 0.17, 13.790539], [4.492094, 14.605449, 16.665636], [6.583141, 14.605449, 15.228088], [5.537618, 16.40988, 13.790539], [1.355523, 12.801018, 16.665636], [3.44657, 12.801018, 15.228088], [2.401047, 14.605449, 13.790539], [10.765234, 10.996587, 16.665636], [0.31, 10.996587, 15.228088], [11.810759, 12.801018, 13.790539], [1.355523, 16.40988, 16.665636], [3.44657, 16.40988, 15.228088], [2.401047, 0.17, 13.790539], [10.765234, 14.605449, 16.665636], [0.31, 14.605449, 15.228088], [11.810759, 16.40988, 13.790539]]}, "relaxed": {"symbols": ["Sn", "Se", "Sn", "Se", "Sn", "Se", "Sn", "Se", "Sn", "Se", "Sn", "Se", "Sn", "Se", "Sn", "Se", "Sn", "Se", "Sn", "Se", "Sn", "Se", "Sn", "Se", "Sn", "Se", "Sn", "Se", "Sn", "Se", "Sn", "Se", "Sn", "Se", "Sn", "Se", "Sn", "Se", "Sn", "Se", "Sn", "Se", "Sn", "Se", "Sn", "Se", "Sn", "Se", "S", "Hf", "S", "S", "Hf", "S", "S", "Hf", "S", "S", "Hf", "S", "S", "Hf", "S", "S", "Hf", "S", "S", "Hf", "S", "S", "Hf", "S", "S", "Hf", "S", "S", "Hf", "S", "S", "Hf", "S", "S", "Hf", "S", "S", "Hf", "S", "S", "Hf", "S", "S", "Hf", "S", "S", "Hf", "S", "S", "Hf", "S", "S", "Hf", "S", "S", "Hf", "S", "S", "Hf", "S"], "cell": [[12.546282, 0.0, 0.0], [0.0, 18.044312, 0.0], [0.0, 0.0, 23.060269]], "positions": [[0.001049, 0.184841, 9.923547], [2.090202, 2.06939, 9.702375], [2.090061, 2.443247, 7.018363], [-0.002737, 4.316507, 7.212938], [0.000867, 4.68342, 9.911102], [2.082591, 6.57152, 9.685604], [2.090179, 6.951303, 7.00664], [0.003701, 8.829196, 7.194245], [0.005822, 9.198605, 9.887593], [2.082309, 11.109161, 9.670668], [2.091164, 11.465732, 7.0], [-0.00127, 13.346395, 7.207798], [0.007084, 13.721273, 9.896985], [2.090091, 15.629419, 9.687169], [2.090108, 15.979975, 7.012428], [-0.006985, 17.856686, 7.230226], [4.182173, 0.189027, 9.928788], [6.292887, 2.0817, 9.682075], [6.276932, 2.439618, 7.007165], [4.183813, 4.318796, 7.232891], [4.183754, 4.695184, 9.920858], [6.267433, 6.599837, 9.690298], [6.273443, 6.952867, 7.013741], [4.1763, 8.831486, 7.22163], [4.177376, 9.206892, 9.907757], [6.260478, 11.092982, 9.700489], [6.27149, 11.460791, 7.018363], [4.1812, 13.343252, 7.227893], [4.176792, 13.722532, 9.91398], [6.284857, 15.597847, 9.692325], [6.274726, 15.969124, 7.012161], [4.189344, 17.852616, 7.240001], [8.363542, 0.180973, 9.875688], [10.438413, 2.076364, 9.699916], [10.453205, 2.440574, 7.015471], [8.364597, 4.322976, 7.202893], [8.361068, 4.706249, 9.891848], [10.467961, 6.58966, 9.705797], [10.455433, 6.95296, 7.019729], [8.365827, 8.832624, 7.234943], [8.358059, 9.21498, 9.927621], [10.473154, 11.092263, 9.710799], [10.456768, 11.464182, 7.021986], [8.364766, 13.336987, 7.211976], [8.363893, 13.710878, 9.909882], [10.444299, 15.603471, 9.705124], [10.45453, 15.975408, 7.018167], [8.363867, 17.850213, 7.18313], [7.633102, 1.973435, 16.058949], [9.724516, 1.976521, 14.614498], [8.671957, 3.778879, 13.170858], [4.486055, 0.168413, 16.060185], [6.578686, 0.17126, 14.625473], [5.534962, 1.973233, 13.165734], [7.629581, 5.58366, 16.058256], [9.718359, 5.583819, 14.621208], [8.67207, 7.384494, 13.157821], [4.490034, 3.780628, 16.059287], [6.582154, 3.775874, 14.622497], [5.534804, 5.574778, 13.166003], [1.361627, 1.972868, 16.056277], [3.448439, 1.975995, 14.611408], [2.400421, 3.784531, 13.157781], [10.77405, 0.17075, 16.057785], [0.311218, 0.168194, 14.614373], [11.816043, 1.975618, 13.159282], [7.632062, 9.191668, 16.056328], [9.713971, 9.190988, 14.615756], [8.672374, 10.997333, 13.150198], [4.499733, 7.390772, 16.056128], [6.586006, 7.386956, 14.61074], [5.542596, 9.188846, 13.161826], [1.35706, 5.581882, 16.058931], [3.444426, 5.586575, 14.61813], [2.398975, 7.392278, 13.166861], [10.772624, 3.779891, 16.059844], [0.313274, 3.774847, 14.61703], [11.808046, 5.585292, 13.168966], [7.632578, 12.80032, 16.056257], [9.718319, 12.799661, 14.616335], [8.667804, 14.607692, 13.165977], [4.500483, 10.99487, 16.053694], [6.585958, 10.999073, 14.608233], [5.538844, 12.806952, 13.162113], [1.357354, 9.193636, 16.060269], [3.443375, 9.191628, 14.618108], [2.399234, 10.995623, 13.172057], [10.76465, 7.389996, 16.058934], [0.309847, 7.386604, 14.620821], [11.806481, 9.191501, 13.170499], [7.632155, 16.40899, 16.057284], [9.724017, 16.412071, 14.615253], [8.670375, 0.171798, 13.172729], [4.492279, 14.602972, 16.05852], [6.580097, 14.609305, 14.618425], [5.533024, 16.416347, 13.164934], [1.357837, 12.803519, 16.05985], [3.446228, 12.79732, 14.617365], [2.39702, 14.599522, 13.164803], [10.75963, 10.995232, 16.056979], [0.30586, 10.997946, 14.621834], [11.805805, 12.799632, 13.168751], [1.360017, 16.411352, 16.05711], [3.448641, 16.407264, 14.612845], [2.400767, 0.167589, 13.156452], [10.76493, 14.604393, 16.058018], [0.307728, 14.606769, 14.621246], [11.811204, 16.408032, 13.161715]]}}, "notes_on_the_results": {"warnings": ["Whatever its alignment is said to be, the junction has next to no gap, by HSE06's or r²SCAN's edges or at the k-points of the strained stack. Electrons can then cross between the sheets, which the stack's coarse k-mesh counts badly, so the dipole, the barriers and the type of alignment are unreliable."]}, "run_times": ["r²SCAN+rVV10 relaxation of a free sheet in VASP, on 8×8 k-points (4 atoms): 1,652 s on 16 vCPUs (AMD EPYC).", "r²SCAN and HSE06 bands of a free sheet in VASP, on 12×10 k-points (4 atoms): 305 s on 16 vCPUs (AMD EPYC).", "r²SCAN bands of a free sheet with spin–orbit coupling in VASP, on 36×30 k-points (4 atoms): 1,364 s on 16 vCPUs (AMD EPYC).", "r²SCAN+rVV10 relaxation of a free sheet in VASP, on 9×9 k-points (3 atoms): 265 s on 16 vCPUs (Intel Xeon).", "r²SCAN and HSE06 bands of a free sheet in VASP, on 18×18 k-points (3 atoms): 206 s on 16 vCPUs (Intel Xeon).", "r²SCAN bands of a free sheet with spin–orbit coupling in VASP, on 36×36 k-points (3 atoms): 525 s on 16 vCPUs (AMD EPYC).", "r²SCAN+rVV10 search for the stack's spacing in VASP, on 2×2 k-points (108 atoms): 9,259 s on 60 vCPUs (AMD EPYC).", "r²SCAN+rVV10 relaxation of the stack in VASP, on 2×2 k-points (108 atoms): 8,907 s on 60 vCPUs (Intel Xeon).", "r²SCAN+rVV10 energy and dipole of the stack in VASP, on 2×2 k-points (108 atoms): 7,874 s on 60 vCPUs (AMD EPYC).", "r²SCAN+rVV10 energy and dipole of the stack's lower sheet in VASP, on 2×2 k-points (48 atoms): 707 s on 60 vCPUs (AMD EPYC).", "r²SCAN+rVV10 energy and dipole of the stack's upper sheet in VASP, on 2×2 k-points (60 atoms): 1,183 s on 60 vCPUs (AMD EPYC)."]}